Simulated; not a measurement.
{"formula": "CsSc(HPO4)2", "space_group": "P2_1/c", "property": "band gap", "method": {"name": "HSE06, without phonons or spin–orbit coupling, but for the values that name the coupling", "program": "dft"}, "values": {"band_gap_eV": 7.13, "gap_type": "direct", "valence_top_at": "Γ", "conduction_bottom_at": "Γ", "least_direct_gap_eV": 7.13, "band_gap_with_spin_orbit_eV": 7.13}, "structure": {"cell": {"a": 5.375, "b": 9.2, "c": 14.684, "beta": 94.25}, "sites": [["Cs", "4e", 0.2355, 0.0032, 0.3899], ["Sc", "4e", 0.2503, 0.0362, 0.8487], ["H", "4e", 0.2403, 0.7061, 0.5449], ["H", "4e", 0.3326, 0.1979, 0.6714], ["P", "4e", 0.2191, 0.1522, 0.0611], ["P", "4e", 0.2714, 0.7453, 0.191], ["O", "4e", 0.0501, 0.6152, 0.4201], ["O", "4e", 0.064, 0.6489, 0.7091], ["O", "4e", 0.2378, 0.5966, 0.2331], ["O", "4e", 0.2438, 0.1758, 0.9599], ["O", "4e", 0.2595, 0.7084, 0.0839], ["O", "4e", 0.2803, 0.1915, 0.6053], ["O", "4e", 0.4063, 0.0443, 0.1036], ["O", "4e", 0.4694, 0.193, 0.7805]], "relaxed_in": "r²SCAN", "starting_structure": "a measured one from the Crystallography Open Database"}, "ground_state": {"method": "r²SCAN", "program": "dft", "energy_above_hull_meV_per_atom": 0, "band_gap_eV": 5.61, "magnetic_order": "none"}, "notes_on_the_results": {"notes": ["Spin–orbit coupling doesn't change the gap in r²SCAN on this structure, and so is taken not to change HSE06's."], "on_the_method": {"known_error": "In our tests on 19 crystals other than halides to which it gave over 6 eV, HSE06 missed the measured gap, mostly an edge of absorption, by 0.65 eV on average, and was usually too narrow."}}, "run_times": {"this_property": ["HSE06 single point with band energies (56 atoms, 8 k-points, bands at 4 k-points): 29 s on 32 vCPUs (AMD EPYC).", "r²SCAN+SOC single point with band energies (56 atoms, 16 k-points, with a search for the band edges over many further k-points): 43 s on 16 vCPUs (AMD EPYC).", "Together these used 27 vCPU-minutes.", "Of these, the runs added for a study of the band edges with spin–orbit coupling (methods run: r²SCAN+SOC) used 11 vCPU-minutes.", "A calculation may also rest on runs that weren't added for it."]}}